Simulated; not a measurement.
{"formula": "Ba6N3HCl2", "space_group": "P-3m1", "property": "refractive index and optical absorption", "method": {"name": "r²SCAN+rVV10 by independent particles, moved to HSE06's gap, without excitons, local fields, phonons or spin–orbit coupling", "program": "dft", "known_error": "In our tests on 54 crystals with direct gaps over 1.2 eV, it missed the refractive index measured below the gap by 3% on average, while Abbe numbers were about a quarter too high, and absorption near the edge was often only half the measured."}, "notes": ["The onsets share the error of HSE06's gap. In our tests on 150 semiconductors to which it gave 1 to 4 eV, HSE06 missed the measured gap by 0.3 eV on average, and was up to about 1 eV too narrow in ionic ones.", "Coordinates of k are in the reciprocal axes of the conventional cell.", "The remaining notes are on the crystal's structure and ground state.", "The gap in r²SCAN+rVV10 is typically 20 to 30% too narrow, by our tests."], "caution": "Some of these results are doubtful; see the notes after them.", "values": {"refractive_index_at_long_wavelengths": 2.24, "electronic_permittivity": 5.01, "refractive_index_at_589_nm": 2.47, "refractive_index_at_589_nm_by_polarisation": {"across c": 2.46, "along c": 2.47}, "birefringence_at_long_wavelengths": 0.013, "birefringence_at_589_nm": 0.01, "abbe_number": null, "onset_of_direct_absorption_at_1_per_μm_eV": 2.28, "onset_above_band_gap_eV": 0.36, "onset_of_direct_absorption_at_10_per_μm_eV": 2.86, "direct_absorption_at_589_nm_per_μm": 0.21, "efficiency_of_an_ideal_solar_cell_0.5_μm_thick_by_direct_absorption_percent": 14.9}, "structure": {"cell": {"a": 4.046, "c": 22.015}, "sites": [["Ba", "2c", 0, 0, 0.2792], ["Ba", "2d", "1/3", "2/3", 0.0672], ["Ba", "2d", "1/3", "2/3", 0.5861], ["N", "1a", 0, 0, 0], ["N", "2d", "1/3", "2/3", 0.346], ["H", "1b", 0, 0, 0.5], ["Cl", "2d", "1/3", "2/3", 0.8268]], "relaxed_in": "r²SCAN+rVV10", "starting_structure": "a calculated one, made by putting other elements into a structure from the Materials Project or the Crystallography Open Database and relaxing it with the learned potential PET-OMat"}, "ground_state": {"method": "r²SCAN+rVV10", "program": "dft", "energy_above_hull_meV_per_atom": 7, "magnetic_order": "none"}, "notes_on_the_results": {"notes": ["Every transition is moved up by 0.71 eV, which makes the least direct gap 1.95 eV, as in HSE06. The band gap in HSE06 is 1.92 eV, and without phonons nothing is absorbed between the two.", "The transition across r²SCAN+rVV10's least direct gap, at a point near k = (0.47, 0, 0.2), is forbidden or nearly so: its Kane energy 2|p|²/m is under 0.01 eV. No transition at that point up to 3.0 eV higher has a mean Kane energy of 1 eV.", "Direct absorption that is under 1 per μm, but can still matter in a thick piece, begins at the least direct gap of 1.95 eV.", "The polarisations' onsets lie close together: their spread, from where one reaches 1 per μm to where all do, is 0.01 eV.", "Up to 9 eV, the mean ε₂, smoothed by 0.1 eV, has peaks of 4.4 at 3.4 eV, 5.0 at 4.9 eV and 4.6 at 7.4 eV.", "Light of 589 nm lies above the direct gap, so the index there is the real part of a complex one, which we haven't tested and which can change fast with the wavelength. The mean index rises by 0.2427 from 656 to 486 nm, for an Abbe number of 6.1, which doesn't count, since the crystal absorbs at or near those wavelengths.", "Sunlight (AM1.5G) offers 16.4 mA/cm² above the band gap of 1.92 eV, of which a film 500 nm thick on a mirror, with no reflection at its front, absorbs 10.0. With only the radiative loss of a perfect absorber with that gap, a film's efficiency would be 14.9%."]}, "run_times": {"this_property": ["HSE06 single point with band energies (12 atoms, 98 k-points, bands at 5 k-points): 17 s on 16 vCPUs (AMD EPYC).", "r²SCAN+rVV10 single point with independent-particle optics (12 atoms, 98 k-points, 132 bands, k·p interpolation between the k-points): 60 s on 4 vCPUs (Intel Xeon).", "r²SCAN+rVV10 single point with independent-particle optics (12 atoms, 98 k-points, 1 k-point for the optics, 49 empty bands): 41 s on 4 vCPUs (Intel Xeon).", "Together these used 11 vCPU-minutes."]}}